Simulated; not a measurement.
{"formula": "Ce2MnO2S2", "space_group": "C2/m", "property": "refractive index and optical absorption", "method": {"name": "r²SCAN by independent particles, moved to HSE06's gap, without excitons, local fields, phonons or spin–orbit coupling", "program": "dft", "known_error": "We have no test on magnets, and in our tests on 54 other crystals with direct gaps over 1.2 eV, it missed the refractive index measured below the gap by 3% on average."}, "notes": ["Spin–orbit coupling, which is left out, splits a partly filled f shell, and may change the gap and this spectrum markedly.", "HSE06 can hold up moments and open a false gap in a compound that is really a metal, as many with one d electron or a mixed valence are.", "The onsets share the error of HSE06's gap. In our tests on 44 magnetic insulators of 3d metals, HSE06 missed the measured gap, mostly an edge of absorption, by 0.7 eV on average, and was usually too wide.", "The remaining notes are on the crystal's structure and ground state.", "r²SCAN leaves the 4f electron of trivalent Ce at the Fermi level, which can make an insulator a metal. A partly filled 4f shell has several states in r²SCAN, and a calculation can end in one that is up to 0.1 eV per atom above the lowest.", "Beside the open 4f shell of trivalent Ce, Eu or Yb, the gap in r²SCAN usually opens at the 4f levels, and was 4 to 8 times too narrow in our tests on five oxides.", "r²SCAN can choose the wrong magnetic order, or give one to a crystal that really has none."], "caution": "Some of these results are doubtful; see the notes after them.", "structure": {"cell": {"a": 11.434, "b": 3.862, "c": 6.88, "beta": 121.89}, "sites": [["Ce", "4i", 0.1903, 0, 0.7293], ["Mn", "2a", 0, 0, 0], ["O", "4i", 0.1968, 0, 0.0829], ["S", "4i", 0.4385, 0, 0.6808]], "relaxed_in": "r²SCAN", "starting_structure": "a calculated one from the Alexandria database"}, "values": {"refractive_index_at_long_wavelengths": 2.27, "electronic_permittivity": 5.13, "refractive_index_at_589_nm": 2.35, "refractive_index_at_589_nm_by_polarisation": {"at 18° from a": 2.33, "at 29° from c": 2.35, "at 29° from b": 2.36}, "birefringence_at_long_wavelengths": 0.05, "birefringence_at_589_nm": 0.031, "abbe_number": 18, "onset_of_direct_absorption_at_1_per_μm_eV": 3.03, "onset_above_band_gap_eV": 0.33, "onset_of_direct_absorption_at_10_per_μm_eV": 3.24, "direct_absorption_at_589_nm_per_μm": 0, "efficiency_of_an_ideal_solar_cell_0.5_μm_thick_by_direct_absorption_percent": 3.7}, "ground_state": {"method": "r²SCAN", "program": "dft", "energy_above_hull_meV_per_atom": 55, "magnetic_order": "antiferromagnetic"}, "notes_on_the_results": {"notes": ["Every transition is moved up by 2.34 eV, which makes the least direct gap 2.98 eV, as in HSE06. The band gap in HSE06 is 2.70 eV, and without phonons nothing is absorbed between the two.", "The transition across r²SCAN's least direct gap is weak: its Kane energy 2|p|²/m is 0.01 eV, as a mean over polarisations. The first transition at that point whose mean Kane energy is 1 eV or more lies 2.89 eV higher.", "Some polarisation reaches 1 per μm at 2.98 eV, and at 3.19 eV all of them do, a spread of 0.20 eV. The first polarisation lies at 13° from a and the last at 22° from b, 82° apart.", "Up to 10 eV, the mean ε₂, smoothed by 0.1 eV, has peaks of 1.2 at 3.3 eV, 1.5 at 4.4 eV and 8.2 at 8.8 eV.", "Sunlight (AM1.5G) offers 3.9 mA/cm² above the band gap of 2.70 eV, of which a film 500 nm thick on a mirror, with no reflection at its front, absorbs 1.7 by direct transitions. With only the radiative loss of a perfect absorber with that gap, a film's efficiency would be 3.7%. That is as uncertain as the absorption near the edge.", "The shift exceeds the gap that it corrects, so the strength of the absorption near the edge is uncertain. Where that absorption is strong, the index is uncertain too, even at long wavelengths. In a magnet one shift for all transitions is crude, and those within an ion's own shell, which colour many such crystals, are missing. Its magnetic order, with its orbitals, has less symmetry than the given structure, and so adds to any difference between polarisations. Domains, or warmth, would average that part out. r²SCAN misplaces the f levels of Ce, so the transitions from or to them are unreliable."]}, "run_times": {"this_property": ["HSE06 single point with band energies (14 atoms, 36 k-points, bands at 6 k-points, spin-polarised): 31 min on 16 vCPUs (Intel Xeon).", "r²SCAN single point with independent-particle optics, 2 runs (14 atoms, 180 k-points, spin-polarised): 4.2 min (1 k-point for the optics, 78 empty bands) and 14 min (110 empty bands, k·p interpolation between the k-points) on 16 vCPUs.", "Together these used 13 vCPU-hours."]}}